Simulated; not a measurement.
{"series": "Core levels after a step on α-cristobalite SiO₂(101) with 4.9 single silanols per nm²: first HfL₄ binds at O–H and loses L as HL; and in this step H₂S replaces the grafted group's L with SH, releasing HL", "what_changes": "the ligand L", "about": "These values are gathered from the members' own records, and the series may have further members that aren't given here. A pair of members is compared in the methods that have both. The methods disagree on it if two put it in opposite orders, each by more than any stated margin, and it's otherwise too close to tell if one is within that margin. Signs are counted likewise. A percentage is null where the mean size is within the margin. Agreement between methods doesn't show that they're right.", "quantities": [{"quantity": "Hf 4f7/2 binding energy from the clean face's vacuum level, in eV", "methods_and_checks": ["Plane-wave PAW DFT in VASP 6.6.1, as the difference of total energies with and without a core hole, corrected on a surface for the hole's periodic images. Each functional takes the same structure, which r²SCAN+rVV10 in our DFT code relaxed, mostly from a learned potential's proposal. Each element's binding energies are tied to one measured line, so the functionals' agreement on their size shows little, and it's their changes between members that test them. The runs have a frozen core, and on our test molecules r²SCAN's 2p shifts of Al, Si, P and S were on average 6 to 7% larger than all-electron PySCF's, by up to 0.6 eV, and some metals' were off by as large a share or more. A small shift whose initial- and final-state parts nearly cancel can be off by a larger one. A member with unlike atoms of an element gives the sort that its note names. Unless the quantity names an element, that atom can be of another element from one member to the next, as the one that binds comes first. Outside metals each face has its own zero, its vacuum level, so a change of binding energy between faces includes that of their potentials, and spectra wouldn't show it as it stands. Members can differ in their site and coverage, and their own records have the known errors."], "members": [{"member": "Br", "note": "4f7/2 of Hf in Br2HHfS, bonded to S and 2 Br, and to 2 O of the surface; its sort is unchecked against measurements", "r²SCAN": 22.87, "HSE06": 22.89, "PBEsol": 22.49}, {"member": "Cl", "note": "4f7/2 of Hf in Cl2HHfS, bonded to 2 Cl and S, and to 2 O of the surface; its sort is unchecked against measurements", "r²SCAN": 22.98, "HSE06": 22.99, "PBEsol": 22.59}, {"member": "I", "note": "4f7/2 of Hf in HHfI2S, bonded to S and 2 I, and to 2 O of the surface; its sort is unchecked against measurements", "r²SCAN": 22.73, "HSE06": 22.77, "PBEsol": 22.37}, {"member": "NEtMe", "note": "4f7/2 of Hf in C6H17HfN2S, bonded to 2 N and S, and to 2 O of the surface; its sort is unchecked against measurements", "r²SCAN": 21.04, "HSE06": 21.03, "PBEsol": 20.73}, {"member": "NEt₂", "note": "4f7/2 of Hf in C8H21HfN2S, bonded to 2 N and S, and to 2 O of the surface; its sort is unchecked against measurements", "r²SCAN": 20.98, "HSE06": 20.97, "PBEsol": 20.67}, {"member": "OMe", "note": "4f7/2 of Hf in C2H7HfO2S, bonded to 2 O and S, and to 2 O of the surface; its sort is unchecked against measurements", "r²SCAN": 22.2, "HSE06": 22.22, "PBEsol": 21.84}], "agreement": {"margin": 0.1, "all methods": {"on_each_member's_sign": {"agree": 6, "disagree": 0}, "on_each_pair's_order": {"agree": 13, "disagree": 0, "too_close_to_tell": 2}}, "HSE06 against r²SCAN": {"on_each_member's_sign": {"agree": 6, "disagree": 0}, "on_each_pair's_order": {"agree": 13, "disagree": 0, "too_close_to_tell": 2}, "mean_difference": 0.0117, "mean_absolute_difference_as_percent_of_the_mean_size": 0.1, "mean_absolute_difference_in_changes_between_members_as_percent_of_their_mean_size": 2.2}, "PBEsol against r²SCAN": {"on_each_member's_sign": {"agree": 6, "disagree": 0}, "on_each_pair's_order": {"agree": 13, "disagree": 0, "too_close_to_tell": 2}, "mean_difference": -0.352, "mean_absolute_difference_as_percent_of_the_mean_size": 1.6, "mean_absolute_difference_in_changes_between_members_as_percent_of_their_mean_size": 3.8}}}, {"quantity": "S 2p3/2 binding energy from the clean face's vacuum level, in eV", "methods_and_checks": ["Plane-wave PAW DFT in VASP 6.6.1, as the difference of total energies with and without a core hole, corrected on a surface for the hole's periodic images. Each functional takes the same structure, which r²SCAN+rVV10 in our DFT code relaxed, mostly from a learned potential's proposal. Each element's binding energies are tied to one measured line, so the functionals' agreement on their size shows little, and it's their changes between members that test them. The runs have a frozen core, and on our test molecules r²SCAN's 2p shifts of Al, Si, P and S were on average 6 to 7% larger than all-electron PySCF's, by up to 0.6 eV, and some metals' were off by as large a share or more. A small shift whose initial- and final-state parts nearly cancel can be off by a larger one. A member with unlike atoms of an element gives the sort that its note names. Unless the quantity names an element, that atom can be of another element from one member to the next, as the one that binds comes first. Outside metals each face has its own zero, its vacuum level, so a change of binding energy between faces includes that of their potentials, and spectra wouldn't show it as it stands. Members can differ in their site and coverage, and their own records have the known errors."], "members": [{"member": "Br", "note": "2p3/2 of S in Br2HHfS, bonded to H and Hf; its sort is unchecked against measurements", "r²SCAN": 167.92, "HSE06": 167.95, "PBEsol": 167.94}, {"member": "Cl", "note": "2p3/2 of S in Cl2HHfS, bonded to H and Hf; its sort is unchecked against measurements", "r²SCAN": 167.97, "HSE06": 168.0, "PBEsol": 167.99}, {"member": "I", "note": "2p3/2 of S in HHfI2S, bonded to H and Hf; its sort is unchecked against measurements", "r²SCAN": 167.9, "HSE06": 167.94, "PBEsol": 167.92}, {"member": "NEtMe", "note": "2p3/2 of S in C6H17HfN2S, bonded to H and Hf; its sort is unchecked against measurements", "r²SCAN": 167.5, "HSE06": 167.54, "PBEsol": 167.53}, {"member": "NEt₂", "note": "2p3/2 of S in C8H21HfN2S, bonded to H and Hf; its sort is unchecked against measurements", "r²SCAN": 167.44, "HSE06": 167.49, "PBEsol": 167.47}, {"member": "OMe", "note": "2p3/2 of S in C2H7HfO2S, bonded to H and Hf; its sort is unchecked against measurements", "r²SCAN": 168.0, "HSE06": 168.04, "PBEsol": 168.05}], "agreement": {"margin": 0.1, "all methods": {"on_each_member's_sign": {"agree": 6, "disagree": 0}, "on_each_pair's_order": {"agree": 8, "disagree": 0, "too_close_to_tell": 7}}, "HSE06 against r²SCAN": {"on_each_member's_sign": {"agree": 6, "disagree": 0}, "on_each_pair's_order": {"agree": 8, "disagree": 0, "too_close_to_tell": 7}, "mean_difference": 0.0383, "mean_absolute_difference_as_percent_of_the_mean_size": 0.0, "mean_absolute_difference_in_changes_between_members_as_percent_of_their_mean_size": 3.1}, "PBEsol against r²SCAN": {"on_each_member's_sign": {"agree": 6, "disagree": 0}, "on_each_pair's_order": {"agree": 8, "disagree": 0, "too_close_to_tell": 7}, "mean_difference": 0.0283, "mean_absolute_difference_as_percent_of_the_mean_size": 0.0, "mean_absolute_difference_in_changes_between_members_as_percent_of_their_mean_size": 4.5}}}, {"quantity": "shift from the substrate's own line, of a surface atom that the species has changed, in eV", "methods_and_checks": ["Plane-wave PAW DFT in VASP 6.6.1, as the difference of total energies with and without a core hole, corrected on a surface for the hole's periodic images. Each functional takes the same structure, which r²SCAN+rVV10 in our DFT code relaxed, mostly from a learned potential's proposal. Each element's binding energies are tied to one measured line, so the functionals' agreement on their size shows little, and it's their changes between members that test them. The runs have a frozen core, and on our test molecules r²SCAN's 2p shifts of Al, Si, P and S were on average 6 to 7% larger than all-electron PySCF's, by up to 0.6 eV, and some metals' were off by as large a share or more. A small shift whose initial- and final-state parts nearly cancel can be off by a larger one. A member with unlike atoms of an element gives the sort that its note names. Unless the quantity names an element, that atom can be of another element from one member to the next, as the one that binds comes first. Outside metals each face has its own zero, its vacuum level, so a change of binding energy between faces includes that of their potentials, and spectra wouldn't show it as it stands. Members can differ in their site and coverage, and their own records have the known errors."], "members": [{"member": "Br", "note": "1s of surface O bonded to Si, and to Hf of the species; its sort is unchecked against measurements", "r²SCAN": -0.84, "HSE06": -0.83, "PBEsol": -0.79}, {"member": "Cl", "note": "1s of surface O bonded to Si, and to Hf of the species; its sort is unchecked against measurements", "r²SCAN": -0.8, "HSE06": -0.8, "PBEsol": -0.75}, {"member": "I", "note": "1s of surface O bonded to Si, and to Hf of the species; its sort is unchecked against measurements", "r²SCAN": -0.88, "HSE06": -0.87, "PBEsol": -0.82}, {"member": "NEtMe", "note": "1s of surface O bonded to Si, and to Hf of the species; its sort is unchecked against measurements", "r²SCAN": -1.6, "HSE06": -1.6, "PBEsol": -1.53}, {"member": "NEt₂", "note": "1s of surface O bonded to Si, and to Hf of the species; its sort is unchecked against measurements", "r²SCAN": -1.6, "HSE06": -1.61, "PBEsol": -1.54}, {"member": "OMe", "note": "1s of surface O bonded to Si, and to Hf of the species; its sort is unchecked against measurements", "r²SCAN": -1.16, "HSE06": -1.14, "PBEsol": -1.1}], "agreement": {"margin": 0.1, "all methods": {"on_each_member's_sign": {"agree": 6, "disagree": 0}, "on_each_pair's_order": {"agree": 11, "disagree": 0, "too_close_to_tell": 4}}, "HSE06 against r²SCAN": {"on_each_member's_sign": {"agree": 6, "disagree": 0}, "on_each_pair's_order": {"agree": 11, "disagree": 0, "too_close_to_tell": 4}, "mean_difference": 0.005, "mean_absolute_difference_as_percent_of_the_mean_size": 0.7, "mean_absolute_difference_in_changes_between_members_as_percent_of_their_mean_size": 2.9}, "PBEsol against r²SCAN": {"on_each_member's_sign": {"agree": 6, "disagree": 0}, "on_each_pair's_order": {"agree": 11, "disagree": 0, "too_close_to_tell": 4}, "mean_difference": 0.0583, "mean_absolute_difference_as_percent_of_the_mean_size": 5.1, "mean_absolute_difference_in_changes_between_members_as_percent_of_their_mean_size": 2.0}}}, {"quantity": "N 1s binding energy from the clean face's vacuum level, in eV", "methods_and_checks": ["Plane-wave PAW DFT in VASP 6.6.1, as the difference of total energies with and without a core hole, corrected on a surface for the hole's periodic images. Each functional takes the same structure, which r²SCAN+rVV10 in our DFT code relaxed, mostly from a learned potential's proposal. Each element's binding energies are tied to one measured line, so the functionals' agreement on their size shows little, and it's their changes between members that test them. The runs have a frozen core, and on our test molecules r²SCAN's 2p shifts of Al, Si, P and S were on average 6 to 7% larger than all-electron PySCF's, by up to 0.6 eV, and some metals' were off by as large a share or more. A small shift whose initial- and final-state parts nearly cancel can be off by a larger one. A member with unlike atoms of an element gives the sort that its note names. Unless the quantity names an element, that atom can be of another element from one member to the next, as the one that binds comes first. Outside metals each face has its own zero, its vacuum level, so a change of binding energy between faces includes that of their potentials, and spectra wouldn't show it as it stands. Members can differ in their site and coverage, and their own records have the known errors."], "members": [{"member": "NEtMe", "note": "1s of N in C6H17HfN2S, bonded to 2 C and Hf; its sort is unchecked against measurements", "r²SCAN": 402.76, "HSE06": 402.8, "PBEsol": 402.96}, {"member": "NEt₂", "note": "1s of N in C8H21HfN2S, bonded to 2 C and Hf; its sort is unchecked against measurements", "r²SCAN": 402.59, "HSE06": 402.64, "PBEsol": 402.8}], "agreement": {"margin": 0.1, "all methods": {"on_each_member's_sign": {"agree": 2, "disagree": 0}, "on_each_pair's_order": {"agree": 1, "disagree": 0}}, "HSE06 against r²SCAN": {"on_each_member's_sign": {"agree": 2, "disagree": 0}, "on_each_pair's_order": {"agree": 1, "disagree": 0}, "mean_difference": 0.045, "mean_absolute_difference_as_percent_of_the_mean_size": 0.0, "mean_absolute_difference_in_changes_between_members_as_percent_of_their_mean_size": 5.9}, "PBEsol against r²SCAN": {"on_each_member's_sign": {"agree": 2, "disagree": 0}, "on_each_pair's_order": {"agree": 1, "disagree": 0}, "mean_difference": 0.205, "mean_absolute_difference_as_percent_of_the_mean_size": 0.1, "mean_absolute_difference_in_changes_between_members_as_percent_of_their_mean_size": 5.9}}}, {"quantity": "C 1s binding energy from the clean face's vacuum level, in eV", "methods_and_checks": ["Plane-wave PAW DFT in VASP 6.6.1, as the difference of total energies with and without a core hole, corrected on a surface for the hole's periodic images. Each functional takes the same structure, which r²SCAN+rVV10 in our DFT code relaxed, mostly from a learned potential's proposal. Each element's binding energies are tied to one measured line, so the functionals' agreement on their size shows little, and it's their changes between members that test them. The runs have a frozen core, and on our test molecules r²SCAN's 2p shifts of Al, Si, P and S were on average 6 to 7% larger than all-electron PySCF's, by up to 0.6 eV, and some metals' were off by as large a share or more. A small shift whose initial- and final-state parts nearly cancel can be off by a larger one. A member with unlike atoms of an element gives the sort that its note names. Unless the quantity names an element, that atom can be of another element from one member to the next, as the one that binds comes first. Outside metals each face has its own zero, its vacuum level, so a change of binding energy between faces includes that of their potentials, and spectra wouldn't show it as it stands. Members can differ in their site and coverage, and their own records have the known errors."], "members": [{"member": "NEtMe", "note": "1s of C in C6H17HfN2S, bonded to 2 H, N and C; its sort is unchecked against measurements", "r²SCAN": 290.55, "HSE06": 290.59, "PBEsol": 290.56}, {"member": "NEt₂", "note": "1s of C in C8H21HfN2S, bonded to 2 H, N and C; its sort is unchecked against measurements", "r²SCAN": 290.49, "HSE06": 290.53, "PBEsol": 290.51}, {"member": "OMe", "note": "1s of C in C2H7HfO2S, bonded to 3 H and O; its sort is unchecked against measurements", "r²SCAN": 291.85, "HSE06": 291.87, "PBEsol": 291.76}], "agreement": {"margin": 0.1, "all methods": {"on_each_member's_sign": {"agree": 3, "disagree": 0}, "on_each_pair's_order": {"agree": 2, "disagree": 0, "too_close_to_tell": 1}}, "HSE06 against r²SCAN": {"on_each_member's_sign": {"agree": 3, "disagree": 0}, "on_each_pair's_order": {"agree": 2, "disagree": 0, "too_close_to_tell": 1}, "mean_difference": 0.0333, "mean_absolute_difference_as_percent_of_the_mean_size": 0.0, "mean_absolute_difference_in_changes_between_members_as_percent_of_their_mean_size": 1.5}, "PBEsol against r²SCAN": {"on_each_member's_sign": {"agree": 3, "disagree": 0}, "on_each_pair's_order": {"agree": 2, "disagree": 0, "too_close_to_tell": 1}, "mean_difference": -0.02, "mean_absolute_difference_as_percent_of_the_mean_size": 0.0, "mean_absolute_difference_in_changes_between_members_as_percent_of_their_mean_size": 8.1}}}]}